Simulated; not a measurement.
{"step": "Al(CH3)3Cl* → Al(CH3)2Cl* + CH3*", "face": "Cu(111)", "about": "Part of a network of reactions for the thermal atomic layer deposition of Cu on itself. The slab was cut from the crystal at rev-vdW-DF2's lattice (a = 3.608 Å), and is 6.2 Å thick, with its lowest 50% of atoms held. In rev-vdW-DF2's tests of this slab with Cl, CO and an adatom, a finer k-mesh than the energies' moved an energy of adsorption by up to 0.02 eV (1.4%), a wider cell (where the site was the same) by 0.03 eV (2.2%), and more held layers by 0.04 eV (3.0%), where the percentages are of those energies' mean size.", "method": "Plane-wave PAW DFT in our DFT code. rev-vdW-DF2 made the structures and vibrations, from starts that learned potentials proposed, and r²SCAN+rVV10, optB88-vdW and RPBE are single points on those structures. optB88-vdW is close kin to rev-vdW-DF2, so their agreement shows little, and RPBE has no dispersion, so it binds large fragments too weakly. A star marks what is adsorbed. Each fragment is alone in its cell on a clean face, where a film that grows is crowded and rough. Energies are electronic, with no zero-point energy unless they say so. The slab is Cu64, with its lowest 32 atoms held, in a cell of 0.90 nm² by 25 Å, with a dipole correction. Its k-mesh is 2×2 shifted for structures and 4×4 shifted for energies, which are extrapolated from a Gaussian smearing of 0.2 eV. Each energy had a search for lower electronic states. rev-vdW-DF2's also tested for a magnet, and the other methods have spin only where it found one. Wavenumbers are with the slab held still, so by the reduced mass the stretch of a bond to one of its atoms is too low, by up to about half where that atom is much the lighter. Reactants and products are each at their lowest found, and apart, from runs that aren't among those timed here. For a metal complex that any cycle doses, a whole silane, H2, O2, O3 and N2O, that is only among the forms in which it lands from the gas. Atoms count as bonded within 1.22 times the sum of their covalent radii plus 0.1 Å, and hollows of different stacking aren't told apart.", "search": "The learned potential PET-MAD began 36 scans and 80 guesses with the bonds half made, and refined the lowest, which it also tried at 24 other places. Another learned potential climbed from 32 copies of the lowest tops. DFT tried 2 of the lowest paths, and a lower one may exist. Moves between sites and conformers are taken to be faster than the step. One calculator jumped between all these structures, which is the likely cause of any warning on its trajectory's energy.", "known_errors": ["Against 15 barriers of small molecules on Ru, Rh, Ir and NiAl, derived from measurements (three are those of functionals that match molecular beams, one of them RPBE), the mean absolute error was 0.41 eV (46% of the mean size) in rev-vdW-DF2, 0.50 (55%) in r²SCAN+rVV10, 0.35 (39%) in optB88-vdW and 0.16 (18%) in RPBE. On average rev-vdW-DF2 put the 7 from the gas 0.56 eV (77%) too low, the 5 splittings on the surface 0.29 eV (31%) too low and the 3 recombinations 0.28 eV (22%) too high. In rev-vdW-DF2, 29 differences between them of over 0.2 eV (0.87 on average) were 58% off, and 86% had the right sign. So rev-vdW-DF2 missed our pass mark (0.2 eV and 25%, with differences under 50% off and 85% right in sign). RPBE met it. Trends between faces are barely tested. No measured case had a halogen, a precursor or a large ligand, or was on Mo or a silicide.", "In all 26 whole reactions that were checked against tabulated enthalpies (of metal halides, carbonyls and RuO₄), all four methods put the way from the gaseous precursor to the film too far uphill, by a mean 1.6 to 1.9 eV a molecule (47% to 57% of the mean size). Their spread doesn't show this error, and how it's shared among the steps is unknown.", "A random 162 steps were searched again on PET-MAD alone, about three times as hard and from another seed. In rev-vdW-DF2 its top was over 0.1 eV lower (about 14% of a typical barrier) in 24, and that much higher in 11. Only 10 of the lower ones were converged saddles that lead to the products, and those were at most 0.5 eV lower.", "As a test of the program alone, VASP made r²SCAN+rVV10 single points on the same structures for 1099 steps of smaller fragments without spin. Its barriers differed from our DFT code's by a mean 0.004 eV (0.6% of their mean size), and by at most 0.03."], "outcome": "The top is a saddle that was converged on DFT's forces, with a negative curvature along its mode. DFT relaxations from its two sides gave the structures before and after it. Those could stop at 0.05 eV/Å, so either may be a shelf and no true minimum. The Al–C distance is already 2.64 Å in the minimum before this saddle, which is past what counts as a bond. DFT also followed that first stretch, and its top lies 0.04 eV lower in rev-vdW-DF2, though that is no converged saddle.", "top_above_the_reactants_eV": {"rev-vdW-DF2": 0.3, "r²SCAN+rVV10": 0.38, "optB88-vdW": 0.34, "RPBE": 0.21, "range": "0.17 eV, 55% of their mean size (0.08 eV without RPBE)"}, "reaction_energy_eV": {"rev-vdW-DF2": -0.35, "r²SCAN+rVV10": -0.5, "optB88-vdW": -0.24, "RPBE": -0.09, "range": "0.41 eV, 139% of their mean size (0.26 eV without RPBE)", "signs": "agree"}, "rates": {"about": "By transition-state theory, at kT/h over the highest in free energy of the top and the two sides, with no tunnelling, diffusion or count of equivalent paths. Where two fragments meet, a constant is per site, and is to be multiplied by both coverages. The adsorbate's atoms vibrate harmonically on a rigid slab, with imaginary modes and those under 50 cm⁻¹ raised to that, which understates the entropy of what is loosely bound.", "°C": [200, 300, 400], "forward": {"rev-vdW-DF2_zero_point_change_to_the_top_eV": 0.02, "rev-vdW-DF2_prefactor_over_the_top_at_300_°C_per_s": "1.7e+12", "log10_rate_constant_per_s": {"rev-vdW-DF2": [8.8, 9.4, 9.8], "r²SCAN+rVV10": [8.0, 8.8, 9.3], "optB88-vdW": [8.4, 9.0, 9.5], "RPBE": [9.8, 10.2, 10.5], "range": [1.8, 1.4, 1.2], "range_without_RPBE": [0.8, 0.6, 0.5]}}, "backward": {"rev-vdW-DF2_zero_point_change_to_the_top_eV": 0.0, "rev-vdW-DF2_prefactor_over_the_top_at_300_°C_per_s": "1.3e+13", "log10_rate_constant_per_s": {"rev-vdW-DF2": [6.2, 7.4, 8.3], "r²SCAN+rVV10": [3.8, 5.4, 6.6], "optB88-vdW": [6.9, 8.0, 8.8], "RPBE": [9.9, 10.4, 10.9], "range": [6.1, 5.0, 4.3], "range_without_RPBE": [3.1, 2.6, 2.2]}}}, "in_rev-vdW-DF2": {"apart": {"Al(CH3)3Cl*": "Cl to 2 Cu", "Al(CH3)2Cl*": "Al to 3 Cu; Cl to 1 Cu", "CH3*": "C to 3 Cu"}, "along_the_path": {"before": {"eV_against_the_top_on_the_structures_mesh": -0.04, "parting_Al1–C10_Å": 2.64, "bonded": "C to 3 Cu"}, "top": {"eV_against_the_top_on_the_structures_mesh": 0.0, "parting_Al1–C10_Å": 3.31, "bonded": "C to 3 Cu"}, "after": {"eV_against_the_top_on_the_structures_mesh": -0.71, "parting_Al1–C10_Å": 4.9, "bonded": "Al to 3 Cu; C to 3 Cu; Cl to 1 Cu"}}, "at_the_top": {"bonds_to_the_slab_Å": {"C10–Cu(s)": [2.2, 2.26, 2.27]}, "own_bonds_Å": {"Al1–C2": 1.95, "Al1–C6": 1.95, "Al1–Cl14": 2.16}, "bader_charge_e": -0.37, "bader_charges_e": {"Al1": 2.25, "C2": -0.74, "C6": -0.75, "C10": -0.36, "Cl14": -0.81}, "work_function_eV": {"clean": 5.02, "with_it": 4.13}, "d_band_centre_of_the_bonded_atoms_when_clean_eV": -2.44, "largest_move_of_a_slab_atom_Å": 0.06, "wavenumbers_cm-1": "34i 8i 23 43 49 61 98 116 130 145 153 156 165 261 314 407 493 566 569 580 631 677 706 721 1121 1186 1187 1325 1355 1392 1395 1399 1404 2790 2899 2922 2928 2943 2989 2996 3014 3017", "structure_Å": "Al1 0.00 0.00 3.88; C2 -1.76 0.47 4.57; H3 -2.31 -0.40 4.96; H4 -2.36 0.95 3.78; H5 -1.67 1.21 5.39; C6 1.11 -1.58 4.13; H7 0.54 -2.44 4.52; H8 1.94 -1.37 4.82; H9 1.57 -1.89 3.17; C10 -1.78 -1.81 1.75; H11 -0.84 -1.32 2.10; H12 -2.62 -1.25 2.20; H13 -1.77 -2.81 2.22; Cl14 0.99 1.62 2.84; Cu(s) -1.79 -3.22 0.06; Cu(s) -3.06 -1.03 0.06; Cu(s) -0.52 -1.03 0.02"}}, "run_times": ["a search for a fragment's poses with the learned potential PET-MAD (78 atoms): 1,031 s on 16 vCPUs (AMD EPYC).", "a search for a step's saddles with the learned potential PET-MAD (78 atoms): 5,239 s on 16 vCPUs (Intel Xeon).", "rev-vdW-DF2 search for a saddle and its ends in our DFT code, with the learned potential PET-MAD choosing the steps, 3 runs (78 atoms): 292 to 3,237 s each on 16 vCPUs (Intel Xeon).", "rev-vdW-DF2 relaxation of a slab in our DFT code (64 atoms): 33 s on 16 vCPUs (AMD EPYC).", "rev-vdW-DF2 single point on a slab in our DFT code, with a search for lower electronic states, 3 runs (64 to 78 atoms): 22 to 587 s each on 16 vCPUs (AMD EPYC).", "r²SCAN+rVV10 single point on a slab in our DFT code, with a search for lower electronic states, 2 runs (64 to 78 atoms): 210 to 356 s each on 16 vCPUs (AMD EPYC, Intel Xeon).", "optB88-vdW single point on a slab in our DFT code, with a search for lower electronic states, 2 runs (64 to 78 atoms): 73 to 164 s each on 16 vCPUs (Intel Xeon).", "RPBE single point on a slab in our DFT code, with a search for lower electronic states, 2 runs (64 to 78 atoms): 50 to 81 s each on 16 vCPUs (AMD EPYC).", "searches for saddles and their ends with a learned potential, and not DFT (78 atoms): 39 s on one shared H100.", "rev-vdW-DF2 force constants of an adsorbate by finite differences in our DFT code, 3 runs (78 atoms): 609 to 942 s each on 16 vCPUs (AMD EPYC, Intel Xeon)."]}